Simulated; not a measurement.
{"formula": "BaLaAuSe3", "space_group": "Cmcm", "property": "relaxed structure and formation energy", "method": {"name": "r²SCAN+rVV10", "program": "dft"}, "notes": ["A learned potential took the relaxation's first steps, and DFT finished it. No distortion of lower symmetry was looked for, except any that an order of spins or orbitals brings, so the crystal may be unstable against one.", "The values with spin–orbit coupling rest on a further run, with no atom moved. All the others leave it out.", "The hull is built from a list of measured and predicted phases of these elements, in the same method. Most of those were relaxed by a learned potential and then loosely by DFT, which in a few left the potential's cell as it was.", "In our tests the cohesive energies of 22 transition metals missed by 0.4 eV per atom on average, and a compound carries its elements' errors in proportion.", "A label such as Se1 counts that element's sites, in the structure's order.", "The formation energy is relative to bcc Ba, double hcp La, fcc Au and trigonal Se.", "Our list of phases has no other structure of this formula, so none was compared.", "The gap in r²SCAN+rVV10 is typically 20 to 30% too narrow, by our tests."], "structure": {"cell": {"a": 4.332, "b": 14.151, "c": 11.041}, "sites": [["Ba", "4c", 0, 0.2496, 0.25], ["La", "4a", 0, 0, 0], ["Au", "4c", 0, 0.5335, 0.25], ["Se", "4c", 0, 0.9193, 0.25], ["Se", "8f", 0, 0.3569, 0.5599]], "relaxed_in": "r²SCAN+rVV10", "before_relaxation": {"source": "a calculated one from the Open Quantum Materials Database", "space_group": "Pnma", "cell": {"a": 11.127, "b": 4.36, "c": 14.294}, "sites": [["Ba", "4c", 0.2394, 0.25, 0.0011], ["La", "4c", 0.4931, 0.25, 0.2467], ["Au", "4c", 0.2541, 0.25, 0.7175], ["Se", "4c", 0.0672, 0.25, 0.6055], ["Se", "4c", 0.2447, 0.25, 0.3311], ["Se", "4c", 0.448, 0.25, 0.611]]}}, "values": {"formation_energy_eV_per_atom": -1.811, "energy_above_hull_meV_per_atom": 9, "cohesive_energy_eV_per_atom": 4.87, "band_gap_eV": 1.73, "gap_is_direct": false, "least_direct_gap_eV": 1.76, "density_g_per_cm3": 6.97, "volume_Å3_per_atom": 28.21, "magnetic_order": "none", "formation_energy_with_spin_orbit_eV_per_atom": -1.808, "band_gap_with_spin_orbit_eV": 1.68, "least_direct_gap_with_spin_orbit_eV": 1.69, "dimensions_of_bonding": 3, "is_polar": false, "nearest_neighbours_Å": {"Au–Se": 2.61, "La–Se": 2.99, "Ba–Se": 3.23}, "neighbours": {"Ba": "8 Se (2 at 3.23, 4 at 3.37 and 2 at 3.74 Å) and 2 Au at 3.75 Å", "La": "6 Se (2 at 2.99 and 4 at 3.04 Å) and 4 Au at 3.54 Å [LaSe₆ octahedron, angles 87 to 93°]", "Au": "4 Se (2 at 2.61 and 2 at 2.70 Å) and 4 La at 3.54 Å [AuSe₄ tetrahedron]", "Se1": "2 Au at 2.70 Å (107° apart), 2 La at 2.99 Å and 2 Ba at 3.23 Å", "Se2": "1 Au at 2.61 Å, 2 La at 3.04 Å and 3 Ba (2 at 3.37 and 1 at 3.74 Å)"}, "lowest_mixture_of_other_formulas": [{"formula": "LaSe2", "space_group": "P2_1/c", "share_of_atoms": 0.5, "formation_energy_eV_per_atom": -2.043, "structure_is_from": "the Materials Project"}, {"formula": "BaSe", "space_group": "Fm-3m", "share_of_atoms": 0.333, "formation_energy_eV_per_atom": -2.395, "structure_is_from": "the Materials Project"}, {"formula": "Au", "share_of_atoms": 0.167}], "energy_above_that_mixture_meV_per_atom": 9}, "notes_on_the_results": {"notes": ["The crystal's relaxation began in space group Pnma with 24 atoms in the primitive cell, and ended within 0.03 Å of the higher symmetry of space group Cmcm.", "Through its 8 Se, Ba shares faces with 2 Ba, edges with 4 Ba, 6 La and 3 Au, and corners with 4 La and 4 Au. Through its 6 Se, La shares edges with 6 Ba, 2 La and 4 Au, and corners with 4 Ba and 2 La (La–Se–La 135°). Through its 4 Se, Au shares edges with 3 Ba and 4 La, and corners with 4 Ba and 2 Au (Au–Se–Au 107°).", "The relaxed crystal is itself among the listed phases, one built by analogy with a form of BaGdAuSe₃.", "No moments survive from a start with parallel spins.", "The band gap is indirect, from Γ to a point near k = (0, 0.83, 0). The least direct gap lies at Γ. Here k is in the reciprocal axes of the conventional cell."], "on_the_method": {"known_error": "On compounds with a large volume per atom in our tests, it missed measured formation enthalpies by 0.06 eV per atom and volumes by 1.7% on average. Its competing phases and elements may have used any of our builds. Put on one zero, their energies agreed within 0.13 meV per atom in nine of ten, but about one magnetic run in fifty ended in another state."}}, "run_times": {"relaxation_and_ground_state": ["The learned potential PET-MAD, first guess at the structure, which DFT may not use (24 atoms): 10 s on 4 vCPUs (Intel Xeon).", "r²SCAN+rVV10 single point, 4 runs: from 15 s (12 atoms, 24 k-points) to 56 s (24 atoms, 12 k-points, spin-polarised) on 4 vCPUs (Intel Xeon), summing to 2.0 min.", "r²SCAN+rVV10 relaxation, 3 runs (24 atoms): from 16 s (12 k-points, 6 steps) to 24 s (72 k-points, 2 steps) on 16 vCPUs, summing to 58 s.", "r²SCAN+rVV10 relaxation (12 atoms, 24 k-points, 2 steps): 23 s on 4 vCPUs (Intel Xeon).", "r²SCAN+rVV10 single point with band energies (12 atoms, 24 k-points, bands at 53 k-points): 11 s on 16 vCPUs (Intel Xeon).", "r²SCAN+rVV10 single point with band energies, 2 runs (12 atoms, 24 k-points, bands at 8 k-points): 14 to 20 s each on 4 vCPUs (Intel Xeon).", "r²SCAN+rVV10+SOC single point with band energies (12 atoms, 24 k-points, bands at 10 k-points): 14 s on 16 vCPUs (Intel Xeon).", "Together these used 34 vCPU-minutes."]}}